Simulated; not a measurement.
{"fragment": "Al(CH3CH(CH2)CH3)(EtCp)", "formula": "AlC11H18", "abbreviations": {"CH3CH(CH2)CH3": "isobutyl, C4H9", "EtCp": "ethylcyclopentadienyl, C7H9"}, "face": "Ni₂Al₃(10-11)", "about": "Part of a network of reactions for the thermal atomic layer deposition of Ni2Al3 on itself. The slab was cut from the crystal at rev-vdW-DF2's lattice (a = 4.023, c = 4.895 Å), and is 8.5 Å thick, with its lowest 56% of atoms held and Al outermost. In rev-vdW-DF2 it had the lowest surface energy of 27 endings of 9 low-index faces that aren't polar, each in its smallest cell, at chemical potentials midway between those of the film's equilibria with its two neighbouring solids. In rev-vdW-DF2's tests of this slab with Cl, CO and an adatom, a finer k-mesh than the energies' moved an energy of adsorption by up to 0.01 eV (0.9%), a wider cell (where the site was the same) by 0.01 eV (0.9%), and more held layers by 0.04 eV (2.9%), where the percentages are of those energies' mean size.", "method": "Plane-wave PAW DFT. rev-vdW-DF2 made the structures and vibrations, from starts that learned potentials proposed, and r²SCAN+rVV10, optB88-vdW and RPBE are single points on those structures. optB88-vdW is close kin to rev-vdW-DF2, so their agreement shows little, and RPBE has no dispersion, so it binds large fragments too weakly. A star marks what is adsorbed. Each fragment is alone in its cell on a clean face, where a film that grows is crowded and rough. Energies are electronic, with no zero-point energy unless they say so. The slab is Al96Ni48, with its lowest 80 atoms held, in a cell of 1.93 nm² by 27.5 Å, with a dipole correction. Its k-mesh is 2×2 shifted for structures and 3×3 for energies, which are extrapolated from a Gaussian smearing of 0.2 eV. Each energy had a search for lower electronic states. rev-vdW-DF2's also tested for a magnet, and the other methods have spin only where it found one. Free molecules and solids were relaxed in rev-vdW-DF2 too, in cells and meshes of their own, and each method has one cutoff for them and the slab. Atoms count as bonded within 1.22 times the sum of their covalent radii plus 0.1 Å, and hollows of different stacking aren't told apart. Wavenumbers are with the slab held still, so by the reduced mass the stretch of a bond to one of its atoms is too low, by up to about half where that atom is much the lighter.", "search": "The learned potential PET-MAD relaxed 112 starts, which were made by docking it at random sites. It then tried 96 changes to the lowest. Another learned potential relaxed 144 more starts. DFT relaxed 4 of the proposed structures.", "known_errors": ["Against 9 binding energies of H, O and small molecules on Ru, Rh and Ir, derived from measurements, the mean absolute error was 0.33 eV (29% of the mean size) in rev-vdW-DF2, 0.49 (43%) in r²SCAN+rVV10, 0.33 (29%) in optB88-vdW and 0.29 (25%) in RPBE. In rev-vdW-DF2, all of them were too strong. RPBE's error is mostly that of NH₃ and two alkanes, which it binds too weakly or not at all. In rev-vdW-DF2, 7 differences between them of over 0.2 eV (0.61 on average) were 25% off, and 100% had the right sign. So rev-vdW-DF2 missed our pass mark (0.2 eV and 25%, with differences under 50% off and 85% right in sign). Trends between faces are barely tested. No measured case had a halogen, a precursor or a large ligand, or was on Mo or a compound.", "In all 26 whole reactions that were checked against tabulated enthalpies (of metal halides, carbonyls and RuO₄), all four methods put the way from the gaseous precursor to the film too far uphill, by a mean 1.6 to 1.9 eV a molecule (47% to 57% of the mean size). Their spread doesn't show this error, and how it's shared among the steps is unknown.", "A random 75 early fragments were searched again, about three times as hard and from another seed. In rev-vdW-DF2 that found a state over 0.1 eV lower (3% of a mean formation energy) in 6 of them, by at most 0.8 eV. The larger ones among them had had about 50 to 65 starts on PET-MAD, where later ones have 112."], "first_starts_that_became_something_else_on_PET-MAD": {"Al(EtCp)* + CH3CH(CH2)CH3*": 5, "Al(CH3CH(CH2)CH3)* + (EtCp)*": 1, "Al(cyclo[C(CH2CH3)CHCCHCH])(CH3CH(CH2)CH3)* + H*": 1}, "formation_energy_eV": {"reaction": "Al(solid) + 11 CH4(g) → Al(CH3CH(CH2)CH3)(EtCp)* + 13 H2(g)", "rev-vdW-DF2": 7.89, "r²SCAN+rVV10": 9.15, "optB88-vdW": 7.61, "RPBE": 11.03, "range": "3.42 eV, 38% of their mean size (1.54 eV without RPBE)", "signs": "agree"}, "in_rev-vdW-DF2": {"bonded": "Al to 4 Al; C to 1 Al (×3)", "bonds_to_the_slab_Å": {"Al1–Al(s)": [2.58, 2.82, 2.92, 3.02], "C23–Al(s)": [2.29], "C25–Al(s)": [2.04], "C27–Al(s)": [2.07]}, "own_bonds_Å": {"Al1–C2": 2.01, "C2–C5": 1.53, "C5–C7": 1.53, "C5–C11": 1.53, "C15–C19": 1.53, "C19–C22": 1.5, "C22–C23": 1.4, "C23–C25": 1.52, "C25–C27": 1.56, "Al1–C29": 2.12, "C22–C29": 1.45, "C27–C29": 1.55}, "bader_charge_e": "not given, as its basins were doubtful", "work_function_eV": {"clean": 3.88, "with_it": 3.69}, "largest_move_of_a_slab_atom_Å": 0.46, "poses_and_their_eV_above_it_on_the_structures_mesh": [["Al to 4 Al; C to 1 Al (×3)", 0.0], ["Al to 4 Al; C to 1 Al (×3)", 0.07], ["Al to 4 Al; C to 1 Al (×3)", 0.14]], "structure_Å": "Al1 0.00 0.00 2.09; C2 1.14 0.77 3.56; H3 0.80 0.34 4.52; H4 0.89 1.85 3.61; C5 2.66 0.58 3.42; H6 2.93 0.75 2.35; C7 3.07 -0.85 3.78; H8 2.86 -1.05 4.84; H9 4.15 -1.01 3.61; H10 2.52 -1.59 3.18; C11 3.45 1.61 4.23; H12 4.54 1.47 4.10; H13 3.22 1.50 5.31; H14 3.20 2.63 3.93; C15 -1.01 -2.83 3.82; H16 -0.44 -2.87 2.88; H17 -0.88 -3.79 4.34; H18 -0.57 -2.05 4.46; C19 -2.50 -2.58 3.55; H20 -3.05 -2.59 4.50; H21 -2.92 -3.41 2.95; C22 -2.83 -1.28 2.87; C23 -4.07 -1.02 2.27; H24 -4.93 -1.64 2.54; C25 -4.23 0.48 2.03; H26 -4.93 0.90 2.78; C27 -2.77 1.02 2.18; H28 -2.74 1.95 2.77; C29 -1.97 -0.12 2.85; H30 -1.58 0.08 3.87; Al(s) -1.30 -1.35 -0.15; Al(s) 0.69 1.73 -0.03; Al(s) -2.01 1.37 0.29; Al(s) 1.38 -0.98 0.14; Al(s) -3.98 -1.94 0.17; Al(s) -4.86 0.88 0.14"}, "notes_on_the_results": {"doubts": ["It has a ring that lies on the slab, and holds its Al by only one carbon, so it's well on the way to splitting."]}, "run_times": ["a search for a fragment's poses with the learned potential PET-MAD (174 atoms): 2,926 s on 16 vCPUs (Intel Xeon).", "relaxations with a learned potential, and not DFT (174 atoms): 55 s on one shared H100.", "rev-vdW-DF2 relaxation of a slab, 5 runs (144 to 174 atoms): 128 to 1,330 s each on 16 vCPUs (AMD EPYC, Intel Xeon).", "rev-vdW-DF2 single point on a slab, with a search for lower electronic states, 2 runs (144 atoms): 99 to 707 s each on 16 vCPUs (AMD EPYC, Intel Xeon).", "r²SCAN+rVV10 single point on a slab, with a search for lower electronic states, 2 runs (144 to 174 atoms): 288 to 380 s each on 16 vCPUs (AMD EPYC, Intel Xeon).", "optB88-vdW single point on a slab, with a search for lower electronic states, 2 runs (144 to 174 atoms): 102 to 323 s each on 16 vCPUs (AMD EPYC, Intel Xeon).", "RPBE single point on a slab, with a search for lower electronic states, 2 runs (144 to 174 atoms): 76 to 205 s each on 16 vCPUs (AMD EPYC, Intel Xeon).", "a run of the DFT code that needed more memory (174 atoms): 333 s on 16 vCPUs (AMD EPYC).", "rev-vdW-DF2 single point on a slab, with a search for lower electronic states (174 atoms): 813 s on 32 vCPUs (Intel Xeon).", "rev-vdW-DF2 force constants of an adsorbate by finite differences in the DFT code, 5 runs (174 atoms): 1,695 to 3,882 s each on 16 vCPUs (AMD EPYC, Intel Xeon)."]}